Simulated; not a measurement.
{"formula": "La3Zn3Ge2SbO14", "space_group": "P321", "property": "orbital make-up of the electronic states", "method": {"name": "r²SCAN, with Löwdin's projections of the states", "program": "our DFT code", "known_error": "In our tests on 61 crystals, our DFT code and VASP agreed within 0.05 eV on a centre and 1 point on a share nine times in ten, but another choice of orbitals often changes a share by 10 to 60% of itself, and typically moves a centre by 0.1 eV, or by 0.3 for an early metal's d and 0.7 for a metal's p."}, "notes": ["Our DFT code projects the states on free atoms' orbitals, made orthogonal by Löwdin's method, and our own script averages over energy, so counts and shares are approximate.", "A shell's centre is the mean energy of the middle 80% of its filled states, over all its element's atoms, and its marks are the means around their 10% and 90% points. Its count includes its share of the bonds, so a formally empty shell has one too.", "What a shell has below the lowest energy that is counted, as in the 2s bands of N, O and F, is left out, so its count can be short.", "In our tests against measurement (in arXiv:1505.05245 and arXiv:2007.11150), r²SCAN put the d states of Zn and Cd 1.6 to 3.2 eV too high.", "Energies are from the valence-band top, and states are counted down to −12 eV, or −17 for Zn 3d, Ge 4s and Sb 5s. A shell may have gaps between its marks, so its centre is a mean and needn't be a level. Weight in a distant band can pull a mark far out, and the centre too.", "The shares of the highest filled and the lowest empty state are means over any states that are degenerate with them. Those within 0.3 eV can differ, since a flatter band nearby can outweigh that state.", "The d shell of La is wide enough to take in part of the neighbours' states, so its weight in the filled states can be too high.", "The f shell of La is empty in the free atom, so its count is mixed in from other states, and its weight in the filled states depends much on the projection.", "r²SCAN puts the empty f levels of La too low, so their share of the lowest empty states can be too high.", "These states are calculated without spin–orbit coupling, which would split Sb 5p.", "The remaining notes are on the crystal's structure and ground state.", "The gap in r²SCAN is typically 20 to 30% too narrow, by our tests."], "caution": "Some of these results are doubtful; see the notes after them.", "values": {"filled_shells": {"La 5d": {"electrons_per_atom": 1.1, "centre_eV": -2.68, "lower_mark_eV": -5.0, "upper_mark_eV": -0.9}, "La 4f": {"electrons_per_atom": 0.2, "centre_eV": -1.83, "lower_mark_eV": -4.4, "upper_mark_eV": -0.4}, "Zn 3d": {"electrons_per_atom": 9.9, "centre_eV": -3.86, "lower_mark_eV": -4.9, "upper_mark_eV": -1.4}, "Ge 4s": {"electrons_per_atom": 0.5, "centre_eV": -6.95, "lower_mark_eV": -7.4, "upper_mark_eV": -5.1}, "Ge 4p": {"electrons_per_atom": 1.0, "centre_eV": -4.08, "lower_mark_eV": -5.0, "upper_mark_eV": -2.5}, "Sb 5s": {"electrons_per_atom": 0.7, "centre_eV": -7.5, "lower_mark_eV": -8.5, "upper_mark_eV": -5.4}, "Sb 5p": {"electrons_per_atom": 1.0, "centre_eV": -4.19, "lower_mark_eV": -5.3, "upper_mark_eV": -2.3}, "O 2p": {"electrons_per_atom": 5.0, "centre_eV": -2.3, "lower_mark_eV": -5.2, "upper_mark_eV": -0.6}}, "shares_within_0.3_eV_of_the_valence_band_top_percent": {"O 2p": 78, "Zn 3d": 17, "La 5d": 2, "La 4f": 1, "the rest": 3}, "shares_within_0.3_eV_of_the_conduction_band_bottom_percent": {"O 2p": 17, "Sb 5s": 10, "La 5d": 8, "Ge 4s": 4, "La 4f": 3, "Ge 4p": 1, "the rest": 58}, "shares_of_the_highest_filled_state_percent": {"O 2p": 76, "Zn 3d": 18, "La 4f": 1, "La 5d": 1, "the rest": 3}, "shares_of_the_lowest_empty_state_percent": {"O 2p": 14, "Sb 5s": 9, "La 5d": 6, "Ge 4s": 4, "La 4f": 2, "the rest": 64}}, "structure": {"cell": {"a": 8.328, "c": 5.238}, "sites": [["La", "3e", 0.4213, 0, 0], ["Zn", "3f", 0.7633, 0, 0.5], ["Ge", "2d", "1/3", "2/3", 0.5502], ["Sb", "1a", 0, 0, 0], ["O", "2d", "1/3", "2/3", 0.2169], ["O", "6g", 0.0837, 0.2238, 0.2192], ["O", "6g", 0.1516, 0.6811, 0.6994]], "relaxed_in": "r²SCAN", "starting_structure": "a measured one from the Crystallography Open Database"}, "ground_state": {"method": "r²SCAN", "program": "our DFT code", "energy_above_hull_meV_per_atom": 3, "magnetic_order": "none"}, "notes_on_the_results": {"notes": ["The rest of the states lies in shells that aren't named, such as most elements' outer s, or in no orbital, as between the atoms. At the conduction-band bottom it is so large that the named shells are a poor description. Most metals' empty p shells aren't projected on, so their neighbours' counts and shares take in part of that weight.", "The remaining notes are on the crystal's structure and ground state.", "The crystal's relaxation began in space group C2 with 23 atoms in the primitive cell, and ended within 0.03 Å of the higher symmetry of space group P321."]}, "run_times": {"this_property": ["Our DFT code, r²SCAN single point with density of states (23 atoms, 80 k-points, 704-point k-mesh for the density of states): 1.8 min on 16 vCPUs (AMD EPYC)."]}}